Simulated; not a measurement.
{"formula": "CsK2CuS2", "space_group": "Pnnm", "property": "Bader charges", "method": {"name": "r²SCAN+rVV10, with Bader's analysis of the density", "program": "our DFT code", "known_error": "In our tests on over 100 crystals, our DFT code's and VASP's mean charges of an element differed by 0.01 e in the median, and by about 0.3 e at most, in perchlorates, where our DFT code's match a calculation with all the electrons."}, "notes": ["A Bader charge is not an oxidation state: in a salt it's usually smaller, and in an alloy it also counts how the atoms share the space.", "Our own script averages the atoms' charges, and gives any maximum of the density on a bond between two like atoms of a non-metal or metalloid to those atoms.", "The remaining notes are on the crystal's structure and ground state.", "r²SCAN+rVV10 puts Cu's and Ag's filled d levels too high, so such a compound's gap is typically 0.6 to 1.1 eV too narrow, and can close."], "structure": {"cell": {"a": 7.81, "b": 8.174, "c": 5.689}, "sites": [["Cs", "2a", 0, 0, 0], ["K", "4g", 0.3932, 0.2405, 0], ["Cu", "2c", 0, 0.5, 0], ["S", "4g", 0.2425, 0.6149, 0]], "relaxed_in": "r²SCAN+rVV10", "starting_structure": "a calculated one from the Alexandria database"}, "values": {"mean_charges_e": {"Cs": 0.76, "K": 0.8, "Cu": 0.17, "S": -1.26}, "mean_basin_volumes_Å3": {"Cs": 36.8, "K": 21.9, "Cu": 26.4, "S": 37.2}}, "ground_state": {"method": "r²SCAN+rVV10", "program": "our DFT code", "energy_above_hull_meV_per_atom": 4, "magnetic_order": "none"}, "run_times": {"this_property": ["Our DFT code, r²SCAN+rVV10 single point with Bader charges (12 atoms, 120 k-points): 42 s on 4 vCPUs (Intel Xeon)."]}}